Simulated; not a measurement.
{"film": "amorphous InGaZnO₄", "defect": "one added H", "method": "Plane-wave PAW DFT in VASP 6.6.1, with the potentials In_d, Ga_d_GW, Zn, O and H, at 450 eV, in a periodic amorphous cell of about 72 metal atoms, made self-consistent at the one k-point (¼, ¼, ¼). Each run begins with a rough one in PBEsol, which in a charged cell gives a BRMIX warning, as it starts from neutral atoms. Every run is a single point at a structure that r²SCAN relaxed in our DFT code, in a cell that a learned potential had quenched. A defect's structure is a minimum from a search about one site. It needn't be the lowest there, nor its charge the stable one. The cell has one defect for about 100 O, and a uniform background cancels any charge. Its O are matched to the perfect film's by the least movement, which also names any vacant site, and a distance from the defect is from the nearest of that site and its H. r²SCAN and LAK are meta-GGAs, and HSE06 is a screened hybrid. A shift is a core electron's binding energy, as XPS sees it, less its element's mean in the perfect cell. An initial-state shift has no hole, and is that of the depth of r²SCAN's 1s level, for the metals too. A shift with the hole comes from the cost in total energy of taking an electron from one atom's O 1s, In 3d, Ga 2p or Zn 2p shell and out of the cell, while the valence electrons relax, without spin, and the atoms and the other core electrons are held. That cost less the 1s level's depth is set against its mean over eight O, or two atoms of that metal, drawn at random from the perfect cell, and the difference is added to the initial-state shift. A defect's cell is aligned with the perfect one on the levels of the half of the atoms that lie furthest from the defect. The atoms described are any hydroxyl's O, the nearest metal to any H on metal and, where electrons are trapped, the nearby metal or pair of metals whose spheres gain most s electrons in r²SCAN. Beside an H, those must also match the metals that hold the electrons in our DFT code. If that leaves no O or no metal, the most changed one is added, which is that within 4 Å whose 1s level the defect moves most, up or down. In, Ga and Zn count as bonded to O within 2.65, 2.35 and 2.5 Å, and to H within 2.45, 2.2 and 2.25, and H to O within 1.3.", "film's_making": "The film is modelled by 8 cubic, periodic and stoichiometric cells of 168 atoms, with no surface and no hydrogen of their own. A learned potential cooled each from a melt, at 10 K/ps from 1,900 to 700 K, at no pressure. r²SCAN relaxed the cells to zero pressure, though a cube keeps a shear stress of about 1 GPa, and aged them: it put a vacancy (neutral, and +2) or a proton at each O, or a hydride beside each metal atom, relaxed, undid that and relaxed again, and kept any form that was over 0.04 eV lower with no O–O or metal–metal bond. A wider search can still find lower ones. A sputtered or ALD film isn't made so, and its structure may differ.", "known_errors": "An initial-state shift can have the wrong sign beside a defect: in our first 450 or so defects, r²SCAN's hole added 0.4 to 1.0 eV at a hydroxyl, and took 0.3 to 1.0 eV from a metal with trapped electrons, 0.2 ± 0.1 from a hydride's metal and 0.1 ± 0.2 from an O beside a vacancy. Beside a charged defect that was alone, with no free carriers, the shifts would be roughly 0.2 eV higher for each positive charge and lower for each negative one, which can be 100% of them, and that isn't added. The few drawn atoms leave the zero of the shifts with a hole unsure by about 0.04 eV, or 8% of a shift of 0.5 eV. In five defects' cells, a cutoff of 600 eV or four k-points moved r²SCAN's shifts by at most 0.01 eV, or 2% of their mean size. Between gases, such shifts were within about 5% of those of PySCF with all electrons, though each metal had only two or three gases. No larger cell was tried, and no second code has repeated a film.", "lab_check": "Against hydroxyls' measured O 1s shifts in eight crystalline hydroxides and oxyhydroxides, r²SCAN's were 14% (0.16 eV) off on average, mostly too small, which passes our bar of 25%. LAK's and HSE06's were 12% off. In amorphous InGaZnO₄, ZnGa₂O₄ and ZnAl₂O₄, seven separations of O 1s from a metal's line, less the same in that metal's own oxide, were 92% (0.23 eV) off in r²SCAN, which misses that bar, though the sources themselves scatter by 0.1 to 0.3 eV. The shifts of metal–metal bonds in GaSe and InSe had the right sign and were 33% too small, but are too few for a test. No shift at a vacancy or a hydride was checked.", "series": "XPS shifts: added H atoms in amorphous InGaZnO₄", "cell": {"name": "cell 1, site 77", "atoms_with_no_defect": "In24 Ga24 Zn24 O96", "side_Å": 12.93, "film's_density_g/cm³": 5.84}, "charge": "−1", "hydrogen_is": "a hydroxyl", "atoms_within_4_Å_of_the_defect_or_described_below,_by_their_numbers_in_this_cell,_xyz_in_Å": "H 168: 0.00 0.00 0.00; O 102: 0.00 -0.97 -0.01; O 144: -1.15 1.62 -0.78; Zn 49: -2.09 0.97 0.82; Zn 71: -1.13 0.47 -2.30; In 13: -2.32 -1.61 -0.03; In 7: 0.24 -2.09 1.91; In 21: 1.23 -2.06 -1.60; O 84: 0.73 -0.27 -2.84; Ga 24: 2.06 0.79 -2.06; O 114: 2.76 -0.72 -1.11; O 121: 1.49 2.41 -1.42; O 77: 0.68 -0.49 3.09; O 122: -2.27 -1.07 -2.15; Ga 46: -0.22 3.16 -1.18; O 145: -1.54 1.68 2.57; O 72: 0.87 -3.33 0.12; O 109: 1.73 2.39 1.83; O 128: -1.70 -2.89 1.71; Zn 69: 1.85 1.09 3.26; In 15: -0.12 3.23 2.28", "about_this_form": ["A wider search in r²SCAN has since found a lower form at this site and charge.", "In r²SCAN this form's highest filled level lies over the conduction edge or within 0.3 eV of it, so in a larger cell the band may take its electrons.", "Its H is bonded as at charge +1, and metals nearby trap the two further electrons. Except in Ga-rich films with no In, such forms nearly always lie over their site's form at +1 in HSE06, even with the Fermi level at the conduction edge."], "atoms": [{"line": "O 1s of atom 102", "is": "a hydroxyl's O", "neighbours_(and_how_many_O_each_metal_has)": "In at 2.24 Å (5 O), In at 2.28 Å (6 O), In at 2.40 Å (5 O); H at 0.973 Å", "from_the_defect_Å": 0.97, "in_the_perfect_film": "Zn at 1.92 Å (4 O), In at 2.04 Å (5 O), In at 2.11 Å (5 O)", "moved_from_there_Å": 1.22, "initial-state_shift_in_r²SCAN_eV": 0.59, "of_which_the_change_from_the_perfect_film_eV": 1.09, "shift_with_the_hole_eV": {"r²SCAN": 0.86, "LAK": 0.97, "HSE06": 0.77}}, {"line": "In 3d of atom 13", "is": "a metal with a share of the trapped electrons", "neighbours": "O at 2.14, 2.19, 2.25, 2.32 and 2.40 Å; nearest metal Zn at 2.73 Å", "from_the_defect_Å": 2.82, "in_the_perfect_film": "O at 2.04, 2.05, 2.13, 2.16 and 2.19 Å; nearest metal Zn at 3.03 Å", "moved_from_there_Å": 0.39, "s_electrons_gained_in_r²SCAN": 0.1, "initial-state_shift_in_r²SCAN_eV": 0.03, "of_which_the_change_from_the_perfect_film_eV": 0.19, "shift_with_the_hole_eV": {"r²SCAN": -0.78, "LAK": -0.82, "HSE06": -1.0}}, {"line": "Zn 2p of atom 49", "is": "a metal with a share of the trapped electrons", "neighbours": "O at 1.96, 1.97 and 1.97 Å; nearest metal In at 2.73 Å", "from_the_defect_Å": 2.45, "in_the_perfect_film": "O at 1.92, 1.93, 1.97 and 2.00 Å; nearest metal Zn at 2.98 Å", "moved_from_there_Å": 0.34, "s_electrons_gained_in_r²SCAN": 0.06, "initial-state_shift_in_r²SCAN_eV": 0.38, "of_which_the_change_from_the_perfect_film_eV": 0.74, "shift_with_the_hole_eV": {"r²SCAN": -0.65, "LAK": -0.81, "HSE06": -0.84}}], "other_atoms_within_4_Å": {"columns": "the atom (and its neighbours), its distance from the defect in Å, its initial-state shift in r²SCAN, and the change in that from the perfect film, in eV", "rows": ["O 144 (GaZn2) 2.13 -0.22 0.36", "Zn 71 (4 O) 2.61 -0.20 0.04", "In 7 (5 O) 2.85 0.44 0.37", "In 21 (6 O, was 5 O) 2.88 0.29 -0.20", "O 84 (In2GaZn) 2.94 0.18 -0.20", "Ga 24 (4 O) 3.02 0.01 0.00", "O 114 (In2Ga) 3.06 0.17 -0.06", "O 121 (Ga2Zn) 3.16 -0.03 0.02", "O 77 (In2Zn2) 3.21 -0.37 0.09", "O 122 (InZn3) 3.30 -0.01 -0.21", "Ga 46 (4 O) 3.38 -0.18 0.20", "O 145 (In2Zn2) 3.44 -0.30 0.08", "O 72 (In3Ga, was In2Ga) 3.44 0.15 -0.05", "O 109 (InGaZn) 3.47 -0.32 0.02", "O 128 (In3Zn) 3.76 0.06 -0.05", "Zn 69 (5 O, was 4 O) 3.90 -0.21 0.07", "In 15 (6 O) 3.95 -0.27 -0.01"]}, "initial-state_shifts_in_r²SCAN_of_the_cell's_95_O_other_than_a_hydroxyl's": {"mean_change_from_the_perfect_film_of_the_10_within_4_Å_eV": 0.0, "greatest_eV": {"here": 0.72, "at_the_same_sites_in_the_perfect_film": 0.9}, "number_over_+0.8_eV": {"here": 0, "at_the_same_sites_in_the_perfect_film": 1}}, "rough_addition_to_the_shifts_beside_the_defect_if_it_were_alone,_with_no_background_or_free_carriers,_as_a_point_charge_in_the_film's_calculated_static_permittivity_eV": -0.2, "mean_seconds_for_one_hole_on_16_vCPUs,_with_the_last_two_starting_from_r²SCAN's_orbitals": {"the start in PBEsol": 213, "r²SCAN": 374, "LAK": 386, "HSE06": 2491}, "run_times": ["r²SCAN ground state, with core levels and field gradients, in VASP, 2 runs (168 to 169 atoms): 577 to 820 s each on 16 vCPUs (AMD EPYC, Intel Xeon).", "single points with a core hole in r²SCAN, then LAK, then HSE06, in VASP, 3 runs (169 atoms): 3,193 to 3,785 s each on 16 vCPUs (AMD EPYC, Intel Xeon).", "LAK ground state, with core levels and field gradients, in VASP (169 atoms): 1,198 s on 16 vCPUs (AMD EPYC).", "HSE06 ground state, with core levels and field gradients, in VASP (169 atoms): 3,489 s on 16 vCPUs (AMD EPYC)."]}